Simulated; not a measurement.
{"step": "cyclo[CH(CH(CH3)2)CH2CH2CH(CH3)CH2CH2]* → cyclo[C(CH(CH3)2)CH2CH2CH(CH3)CH2CH2]* + H*", "face": "Ru(10-11)", "about": "Part of a network of reactions for the thermal atomic layer deposition of Ru on itself. The slab was cut from the crystal at rev-vdW-DF2's lattice (a = 2.711, c = 4.276 Å), and is 6.5 Å thick, with its lowest 50% of atoms held. In rev-vdW-DF2 its surface energy is 10% above that of the lowest face that was tried, (0001). In rev-vdW-DF2's tests of this slab with Cl, CO and an adatom, a finer k-mesh than the energies' moved an energy of adsorption by up to 0.02 eV (1.0%), a wider cell (where the site was the same) by 0.008 eV (0.4%), and more held layers by 0.09 eV (4.8%), where the percentages are of those energies' mean size.", "method": "Plane-wave PAW DFT in our DFT code. rev-vdW-DF2 made the structures and vibrations, from starts that learned potentials proposed, and r²SCAN+rVV10, optB88-vdW and RPBE are single points on those structures. optB88-vdW is close kin to rev-vdW-DF2, so their agreement shows little, and RPBE has no dispersion, so it binds large fragments too weakly. A star marks what is adsorbed. Each fragment is alone in its cell on a clean face, where a film that grows is crowded and rough. Energies are electronic, with no zero-point energy unless they say so. The slab is Ru96, with its lowest 48 atoms held, in a cell of 1.59 nm² by 25 Å, with a dipole correction. Its k-mesh is 2×2 shifted for structures and 2×2 shifted for energies, which are extrapolated from a Gaussian smearing of 0.2 eV. Each energy had a search for lower electronic states. rev-vdW-DF2's also tested for a magnet, and the other methods have spin only where it found one. Wavenumbers are with the slab held still, so by the reduced mass the stretch of a bond to one of its atoms is too low, by up to about half where that atom is much the lighter. Reactants and products are each at their lowest found, and apart, from runs that aren't among those timed here. Free molecules and solids were relaxed in rev-vdW-DF2 too, in cells and meshes of their own, and each method has one cutoff for them and the slab. Atoms count as bonded within 1.22 times the sum of their covalent radii plus 0.1 Å, and hollows of different stacking aren't told apart.", "search": "The learned potential PET-MAD began 18 scans and 40 guesses with the bonds half made, and refined the lowest, which it also tried at 24 other places. Another learned potential climbed from 32 copies of the lowest tops. DFT tried 3 of the lowest paths, and a lower one may exist. Moves between sites and conformers are taken to be faster than the step. One calculator jumped between all these structures, which is the likely cause of any warning on its trajectory's energy.", "known_errors": ["Against 15 barriers of small molecules on Ru, Rh, Ir and NiAl, derived from measurements (three are those of functionals that match molecular beams, one of them RPBE), the mean absolute error was 0.41 eV (46% of the mean size) in rev-vdW-DF2, 0.50 (55%) in r²SCAN+rVV10, 0.35 (39%) in optB88-vdW and 0.16 (18%) in RPBE. On average rev-vdW-DF2 put the 7 from the gas 0.56 eV (77%) too low, the 5 splittings on the surface 0.29 eV (31%) too low and the 3 recombinations 0.28 eV (22%) too high. In rev-vdW-DF2, 29 differences between them of over 0.2 eV (0.87 on average) were 58% off, and 86% had the right sign. So rev-vdW-DF2 missed our pass mark (0.2 eV and 25%, with differences under 50% off and 85% right in sign). RPBE met it. Trends between faces are barely tested. No measured case had a halogen, a precursor or a large ligand, or was on Mo or a silicide.", "A random 162 steps were searched again on PET-MAD alone, about three times as hard and from another seed. In rev-vdW-DF2 its top was over 0.1 eV lower (about 14% of a typical barrier) in 24, and that much higher in 11. Only 10 of the lower ones were converged saddles that lead to the products, and those were at most 0.5 eV lower.", "As a test of the program alone, VASP made r²SCAN+rVV10 single points on the same structures for 1099 steps of smaller fragments without spin. Its barriers differed from our DFT code's by a mean 0.004 eV (0.6% of their mean size), and by at most 0.03."], "outcome": "The top is a saddle that was converged on DFT's forces, with a negative curvature along its mode. DFT relaxations from its two sides gave the structures before and after it. Those could stop at 0.05 eV/Å, so either may be a shelf and no true minimum.", "top_above_the_reactants_eV": {"r²SCAN+rVV10": 1.27, "optB88-vdW": 1.41, "RPBE": 1.75}, "top_above_the_free_molecule_eV": {"r²SCAN+rVV10": -0.26, "optB88-vdW": 0.02, "RPBE": 2.19, "signs": "differ"}, "reaction_energy_eV": {"rev-vdW-DF2": 0.06, "r²SCAN+rVV10": -0.07, "optB88-vdW": 0.3, "RPBE": 0.4, "range": "0.47 eV, 227% of their mean size (0.37 eV without RPBE)", "signs": "differ"}, "rates": {"about": "By transition-state theory, at kT/h over the highest in free energy of the top and the two sides, with no tunnelling, diffusion or count of equivalent paths. Where two fragments meet, a constant is per site, and is to be multiplied by both coverages. The adsorbate's atoms vibrate harmonically on a rigid slab, with imaginary modes and those under 50 cm⁻¹ raised to that, which understates the entropy of what is loosely bound.", "°C": [200, 300, 400], "forward": {"rev-vdW-DF2_zero_point_change_to_the_top_eV": -0.18, "rev-vdW-DF2_prefactor_over_the_top_at_300_°C_per_s": "1.9e+12", "log10_rate_constant_per_s": {"rev-vdW-DF2": [0.5, 2.6, 4.1], "r²SCAN+rVV10": [0.6, 2.7, 4.2], "optB88-vdW": [-0.9, 1.5, 3.1], "RPBE": [-4.5, -1.5, 0.6], "range": [5.1, 4.2, 3.6], "range_without_RPBE": [1.5, 1.2, 1.1]}}, "backward": {"rev-vdW-DF2_zero_point_change_to_the_top_eV": 0.01, "rev-vdW-DF2_prefactor_over_the_top_at_300_°C_per_s": "9.9e+12", "log10_rate_constant_per_s": {"rev-vdW-DF2": [-0.2, 2.2, 3.8], "r²SCAN+rVV10": [-1.5, 1.1, 2.9], "optB88-vdW": [1.0, 3.1, 4.6], "RPBE": [-1.6, 1.0, 2.8], "range": [2.6, 2.1, 1.8], "range_without_RPBE": [2.5, 2.0, 1.7]}}, "from_the_gas": {"about": "Of an ideal gas that is trapped at every collision, and then either leaves or takes this step, on 15 sites a nm².", "collisions_per_site_and_s_at_10_Pa": [6800.0, 6200.0, 5700.0], "log10_chance_per_collision": {"rev-vdW-DF2": [-2.8, -3.1, -3.3], "r²SCAN+rVV10": [-0.2, -0.6, -1.0], "optB88-vdW": [-2.7, -3.0, -3.1], "RPBE": [-25.7, -22.0, -19.3], "range": [25.5, 21.4, 18.3], "range_without_RPBE": [2.6, 2.5, 2.3]}}}, "in_rev-vdW-DF2": {"apart": {"cyclo[CH(CH(CH3)2)CH2CH2CH(CH3)CH2CH2]*": "no bond to the slab", "cyclo[C(CH(CH3)2)CH2CH2CH(CH3)CH2CH2]*": "H to 1 Ru (×3); C to 1 Ru (×2)", "H*": "H to 3 Ru"}, "along_the_path": {"before": {"eV_against_the_top_on_the_structures_mesh": -0.87, "parting_C13–H14_Å": 1.14, "bonded": "no bond to the slab"}, "top": {"eV_against_the_top_on_the_structures_mesh": 0.0, "parting_C13–H14_Å": 1.63, "bonded": "C to 1 Ru; H to 2 Ru"}, "after": {"eV_against_the_top_on_the_structures_mesh": -0.51, "parting_C13–H14_Å": 2.88, "bonded": "C to 1 Ru; H to 3 Ru; H to 1 Ru (×2)"}}, "at_the_top": {"bonds_to_the_slab_Å": {"C13–Ru(s)": [2.53], "H14–Ru(s)": [1.7, 1.99]}, "own_bonds_Å": {"C1–C5": 1.52, "C5–C7": 1.52, "C7–C10": 1.54, "C10–C13": 1.54, "C13–C15": 1.54, "C15–C17": 1.52, "C15–C21": 1.54, "C13–C25": 1.54, "C5–C28": 1.53, "C25–C28": 1.53}, "bader_charge_e": -0.12, "bader_charges_e": {"C1": 0.02, "C5": 0.05, "C7": 0.04, "C10": 0.03, "C13": -0.1, "C15": 0.06, "C17": -0.0, "C21": 0.02, "C25": 0.04, "C28": 0.03}, "work_function_eV": {"clean": 5.2, "with_it": 4.29}, "d_band_centre_of_the_bonded_atoms_when_clean_eV": -1.37, "largest_move_of_a_slab_atom_Å": 0.1, "wavenumbers_cm-1": "765i 45 58 61 95 107 123 132 145 179 209 232 257 268 304 312 350 380 403 419 422 493 528 545 587 703 748 804 820 850 876 884 887 930 938 964 988 1034 1057 1058 1075 1080 1087 1110 1127 1151 1172 1205 1215 1228 1242 1251 1260 1277 1295 1304 1311 1335 1349 1357 1367 1380 1404 1415 1416 1425 1427 1435 1444 1456 1717 2435 2478 2654 2721 2812 2885 2887 2888 2909 2927 2935 2936 2940 2947 2960 2972 2975 2996 3032", "structure_Å": "C1 0.00 0.00 3.24; H2 0.03 -0.18 4.33; H3 -0.09 -0.98 2.75; H4 0.97 0.44 2.94; C5 -1.16 0.91 2.88; H6 -1.08 1.12 1.77; C7 -1.08 2.28 3.54; H8 -0.08 2.72 3.38; H9 -1.19 2.14 4.63; C10 -2.16 3.26 3.04; H11 -2.40 3.96 3.86; H12 -1.73 3.91 2.24; C13 -3.48 2.60 2.58; H14 -3.77 1.67 1.27; C15 -4.72 3.51 2.71; H16 -5.41 3.25 1.84; C17 -4.43 5.01 2.61; H18 -5.35 5.58 2.43; H19 -3.97 5.40 3.53; H20 -3.68 5.26 1.81; C21 -5.59 3.28 3.95; H22 -6.44 3.98 3.93; H23 -5.02 3.47 4.88; H24 -6.00 2.26 4.00; C25 -3.65 1.27 3.33; H26 -4.62 0.81 3.09; H27 -3.70 1.53 4.41; C28 -2.52 0.26 3.12; H29 -2.76 -0.40 2.25; H30 -2.47 -0.41 3.99; Ru(s) -3.02 2.64 0.10; Ru(s) -4.81 0.55 0.00"}}, "notes": ["Whatever has over nine atoms other than H is in a wider cell than the rest. Each energy is taken against its own cell's clean slab.", "In RPBE the reactant lies above the free molecule at this structure, so that method's rates here mean little.", "No barrier was sought between the gas and its adsorbed state."], "run_times": ["a search for a fragment's poses with the learned potential PET-MAD (126 atoms): 1,015 s on 16 vCPUs (AMD EPYC).", "a search for a step's saddles with the learned potential PET-MAD (126 atoms): 1,916 s on 16 vCPUs (AMD EPYC).", "rev-vdW-DF2 search for a saddle and its ends in our DFT code, with the learned potential PET-MAD choosing the steps (126 atoms): 7,522 s on 16 vCPUs (Intel Xeon).", "rev-vdW-DF2 relaxation of a slab in our DFT code (96 atoms): 107 s on 16 vCPUs (Intel Xeon).", "rev-vdW-DF2 single point on a slab in our DFT code, with a search for lower electronic states, 3 runs (96 to 126 atoms): 45 to 990 s each on 16 vCPUs (AMD EPYC, Intel Xeon).", "r²SCAN+rVV10 single point on a slab in our DFT code, with a search for lower electronic states, 2 runs (96 to 126 atoms): 422 to 551 s each on 16 vCPUs (Intel Xeon).", "optB88-vdW single point on a slab in our DFT code, with a search for lower electronic states, 2 runs (96 to 126 atoms): 58 to 138 s each on 16 vCPUs (AMD EPYC, Intel Xeon).", "RPBE single point on a slab in our DFT code, with a search for lower electronic states, 2 runs (96 to 126 atoms): 39 to 53 s each on 16 vCPUs (AMD EPYC).", "searches for saddles and their ends with a learned potential, and not DFT (126 atoms): 20 s on one shared H100.", "rev-vdW-DF2 force constants of an adsorbate by finite differences in our DFT code, 5 runs (126 atoms): 1,081 to 1,931 s each on 16 vCPUs (AMD EPYC, Intel Xeon)."]}